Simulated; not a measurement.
{"series": "Capture at the levels of S_C–S_C in diamond", "what_changes": "the charge", "about": "These values are gathered from the members' own records, and the series may have further members that aren't given here. A pair of members is compared in the methods that have both. The methods disagree on it if two put it in opposite orders, each by more than any stated margin, and it's otherwise too close to tell if one is within that margin. Signs are counted likewise. A percentage is null where the mean size is within the margin. Agreement between methods doesn't show that they're right.", "quantities": [{"quantity": "the level above the valence band, in eV", "methods_and_checks": ["DFT, in supercells of 120 to 224 sites, with the screened hybrid HSE06, r²SCAN with 1/ε∞ of exact exchange (DD-r²SCAN), the middle-range hybrid HISS and plain r²SCAN. Each has its own band edges and its own curves, along the line between the two charges' minima. A small v is a vacancy. HSE06's levels passed their lab check, missing 55 measured ones, mostly in Si, Ge and GaN, by 0.13 eV on average (10% of the gap), while HISS's and r²SCAN's failed it. HSE06's differences within a host missed by 0.14 eV, nearly their own mean size, its only three in oxides were about 0.4 eV too shallow, and no gate oxide or silicon nitride was checked."], "members": [{"member": "(+3/+2)", "note": "Its own record has further notes. It's outside the gap in r²SCAN.", "HSE06": 0.19, "DD-r²SCAN": 0.43, "HISS": 0.52, "r²SCAN": -0.16}, {"member": "(+2/+1)", "note": "Its own record has further notes.", "HSE06": 2.95, "DD-r²SCAN": 3.05, "HISS": 3.48, "r²SCAN": 2.29}, {"member": "(+1/0)", "HSE06": 3.2, "DD-r²SCAN": 3.32, "HISS": 3.67, "r²SCAN": 2.59}, {"member": "(-1/-2)", "note": "Its own record has further notes. In S_C–S_C(-1), S has left its site. In S_C–S_C(-2), S has left its site. It's outside the gap in r²SCAN.", "HSE06": 4.98, "DD-r²SCAN": 5.12, "HISS": 5.44, "r²SCAN": 4.41}], "agreement": {"margin": 0.03, "all methods": {"on_each_member's_sign": {"agree": 3, "disagree": 1}, "on_each_pair's_order": {"agree": 6, "disagree": 0}}, "DD-r²SCAN against HSE06": {"on_each_member's_sign": {"agree": 4, "disagree": 0}, "on_each_pair's_order": {"agree": 6, "disagree": 0}, "mean_difference": 0.15, "mean_absolute_difference_as_percent_of_the_mean_size": 5.3, "mean_absolute_difference_in_changes_between_members_as_percent_of_their_mean_size": 3.0}, "HISS against HSE06": {"on_each_member's_sign": {"agree": 4, "disagree": 0}, "on_each_pair's_order": {"agree": 6, "disagree": 0}, "mean_difference": 0.447, "mean_absolute_difference_as_percent_of_the_mean_size": 15.8, "mean_absolute_difference_in_changes_between_members_as_percent_of_their_mean_size": 4.2}, "r²SCAN against HSE06": {"on_each_member's_sign": {"agree": 3, "disagree": 1}, "on_each_pair's_order": {"agree": 6, "disagree": 0}, "mean_difference": -0.548, "mean_absolute_difference_as_percent_of_the_mean_size": 19.3, "mean_absolute_difference_in_changes_between_members_as_percent_of_their_mean_size": 6.6}}}, {"quantity": "the mean of the two charges' relaxation energies, in eV", "methods_and_checks": ["DFT, in supercells of 120 to 224 sites, with the screened hybrid HSE06, r²SCAN with 1/ε∞ of exact exchange (DD-r²SCAN), the middle-range hybrid HISS and plain r²SCAN. Each has its own band edges and its own curves, along the line between the two charges' minima. A small v is a vacancy. These missed their lab check: 20 in HSE06, mostly in GaN, were too large by 0.17 eV on average (53% of their mean), as an offset and not a factor, though changes within a host were good to 28%."], "members": [{"member": "(+3/+2)", "note": "Its own record has further notes.", "HSE06": 0.38, "DD-r²SCAN": 0.37, "HISS": 0.41, "r²SCAN": 0.33}, {"member": "(+2/+1)", "note": "Its own record has further notes.", "HSE06": 0.28, "DD-r²SCAN": 0.27, "HISS": 0.3, "r²SCAN": 0.24}, {"member": "(+1/0)", "HSE06": 0.41, "DD-r²SCAN": 0.39, "HISS": 0.43, "r²SCAN": 0.35}, {"member": "(-1/-2)", "note": "Its own record has further notes. In S_C–S_C(-1), S has left its site. In S_C–S_C(-2), S has left its site.", "HSE06": 0.81, "DD-r²SCAN": 0.84, "HISS": 0.89, "r²SCAN": 0.73}], "agreement": {"margin": 0.03, "all methods": {"on_each_member's_sign": {"agree": 4, "disagree": 0}, "on_each_pair's_order": {"agree": 5, "disagree": 0, "too_close_to_tell": 1}}, "DD-r²SCAN against HSE06": {"on_each_member's_sign": {"agree": 4, "disagree": 0}, "on_each_pair's_order": {"agree": 5, "disagree": 0, "too_close_to_tell": 1}, "mean_difference": -0.0025, "mean_absolute_difference_as_percent_of_the_mean_size": 3.7, "mean_absolute_difference_in_changes_between_members_as_percent_of_their_mean_size": 9.3}, "HISS against HSE06": {"on_each_member's_sign": {"agree": 4, "disagree": 0}, "on_each_pair's_order": {"agree": 5, "disagree": 0, "too_close_to_tell": 1}, "mean_difference": 0.0375, "mean_absolute_difference_as_percent_of_the_mean_size": 8.0, "mean_absolute_difference_in_changes_between_members_as_percent_of_their_mean_size": 11.7}, "r²SCAN against HSE06": {"on_each_member's_sign": {"agree": 4, "disagree": 0}, "on_each_pair's_order": {"agree": 5, "disagree": 0, "too_close_to_tell": 1}, "mean_difference": -0.0575, "mean_absolute_difference_as_percent_of_the_mean_size": 12.2, "mean_absolute_difference_in_changes_between_members_as_percent_of_their_mean_size": 8.0}}}]}